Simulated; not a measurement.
{"subject": "A step of wet etching: the Si–O bond of Si(OH)₂F–OSiH₃, attacked in water by OH⁻, with no further water molecules", "context": "The cluster is a free molecule that stands for one site of SiO₂, with no lattice to hold it. The etchant is met in TMAH, KOH and ammonia baths. Clusters and etchants are crossed systematically, so this needn't be a workable etch, and one step's rate isn't a film's etch rate.", "cluster_smiles": "O[Si:1](O)(F)[O:2][SiH3]", "etchant_smiles": "[OH-:3]", "numbered_atoms": "1 is the centre, 2 leaves it, and 3 or an atom like it attacks. Protons on N, O, S and halogens are free to move, so the names are of the starting forms.", "total_charge": -1, "method": {"search": "A learned potential (OrbMol-v2), with a correction for the solvent that we fitted to DFT, searched at random for the complexes, intermediates and saddles, with protons passing directly or by way of the other molecules. It kept only paths on which the named etchant breaks the named bond, though a water may bind the centre too, and which leave the cluster's other bonds whole. So an attack by another of the molecules, on another bond or on a capping group may be faster. Most of that search ran on a quicker network that we taught to copy the potential, which then refined the lowest. All structures are closed shells, so no path by way of radicals, or of the solid's own electrons and holes, was searched.", "structures_and_vibrations": "B3LYP-D4 in PySCF, in a C-PCM continuum of water with SMD's radii (but at least 2 Å for metals), then converged the lowest candidates, followed each saddle downhill to both its ends by relaxations in short steps, and gave the vibrations, by differences of its forces. Its basis is def2-SVP on H to F, and def2-TZVP on heavier atoms without the main groups' f functions, with diffuse functions on N, chalcogens and halogens. Every structure, vibration and energy here is from DFT or beyond. ", "energies": "Final energies are single points by PySCF, in the def2-TZVPD basis with density fitting, in SMD's continuum of water at 25 °C, with SMD18's radii for Br and I and at least 2 Å for each metal. Elements past Kr have def2's scalar-relativistic core potentials, and there is no other relativity, no spin–orbit coupling and no counterpoise correction. The second continuum is C-PCM, with 1.2 times the van der Waals radii (1.32 Å for H, and at least 2.4 Å for metals) and no surface tensions. The values in a vacuum are on the same structures. There most ions with two or more negative charges don't bind their last electrons, which only the basis holds in. CCSD(T) is a composite estimate of its basis limit in a vacuum, with ωB97M-V's solvation energy added: Hartree–Fock in quadruple zeta, MP2's correlation extrapolated from triple and quadruple zeta (both by PySCF), and Psi4's DLPNO-CCSD(T) less its local MP2 in triple zeta, with its normal cut-offs, but for a tight one on pairs and looser ones on triples. The bases are jun-cc-pV(n+d)Z for H, B to F and Al to Cl, cc-pwCVnZ for the d block, and aug-cc-pwCVnZ less its highest diffuse shell for the heavier p block, with core potentials from Cu on. The d block's outer cores and the heavier p block's d shells are correlated, and other cores are frozen. On 14 small reactions of ours, the local approximation was 0.014 eV (0.6% of their mean size) from canonical CCSD(T) on average, and at most 0.04 eV (3%), and bound every complex a little too weakly.", "charges_and_bond_orders": "Charges, Wiberg's bond orders (both in intrinsic atomic orbitals) and frontier levels are ωB97M-V's in SMD. Atoms are numbered by their lines in that point's own structure, and angles are in degrees.", "free_energies": "A free energy adds to each method's energy the zero-point and thermal terms of a rigid rotor and harmonic oscillator, with Grimme's free-rotor entropy for soft modes, at 1 mol/L. Each state is the lowest arrangement that was found for it, with no symmetry number or entropy of conformers, so values are for one bond. Changes of conformer and of hydrogen bonds, the moves of protons away from an intermediate's centre or within the reactants' and products' complexes, and a metal's uptake of water are all taken to be fast.", "barriers_and_rates": "The barrier is the largest rise in free energy along the path, from the separate reactants, their complex, or any intermediate that is reached before that rise's top. B3LYP-D4, with estimated thermal terms, judges which minima off the path are so reached. But where such a minimum seemed deep enough to raise the barrier, and its way in lay within about 30 kJ/mol of that top, ωB97M-V at 25 °C settles it for all methods. Every method's barrier is along the path that is lowest by ωB97M-V, which needn't be its own lowest. Rates are Eyring's, with no tunnelling or recrossing. The continuum is that of pure water at 25 °C at every temperature, which is a rough stand-in for a hot or concentrated bath, and its own entropy is counted in the energy. Bringing molecules together costs a gas's entropy here, so a barrier from the separate reactants probably grows too fast with temperature, by roughly 15 kJ/mol in 100 K, and these rates give no reliable activation energy."}, "known_errors": "These calculations missed their check against measurements, in every method. On 31 measured rates of molecules in water, ωB97M-V's barriers are 13 kJ/mol (17%) off on average, which is over a hundredfold in rate. It orders 49 of 53 clearly different pairs of molecules' rates rightly, but its differences are about as far off as the measured ones are large. Against 19 etch rates of Si, Ge and their compounds, each taken as one site's barrier, it's 27 kJ/mol (30%) off, and orders only 16 of 21 clear pairs rightly, so it doesn't predict selectivities. Its 22 activation energies are 30 kJ/mol (51%) too low on average. No molecule tested an oxidation, fluoride's attack on Si, or any bond of Si or Ge but Si–O, and nothing tested HfO₂, ZrO₂, a low-k film or any III–V compound but AlN. For Si–O bonds, ωB97M-V's barriers are 13 kJ/mol (19%) too high on average for four methylsiloxanes with H₃O⁺ and OH⁻, but 30 (30%) too low against six etch rates of silica. The continuum alone hydrates a small ion too weakly, so with few waters the separate reactants lie too high, by tens of kJ/mol where there are none, and the levels above them are too low. The barrier can still be much higher, with so little water to carry a proton or hydrate the group that leaves. Water's own path also runs in such a bath, so a barrier above water's doesn't mean that this etchant slows the step. In our own tests, three new searches in place of the one, with an earlier and less thorough way of following them up, moved 102 barriers by 4 kJ/mol (6%) on average, 13 of them by over 10, and by at most 26. Converging and vibrating the structures again in a triple-zeta basis on every atom moved 21 smaller cases' barriers by 1.2 kJ/mol (1.4%) on average, and by at most 4. The forces leave out the grid's response. Adding it, on a finer grid, moved 34 structures' free energies by 0.3 kJ/mol on average (0.4% of a typical barrier), and by at most 3.", "separate_reactants": {"about": "The zero of every level is the cluster alone at 1 mol/L, and the etchant together with its waters at 1 mol/L, each in the continuum.", "cluster": {"centre": "Si2", "centre's_charge": 2.03, "centre's_neighbours": [{"atoms": "Si2–O5", "group": "O(Si), which leaves", "length_ang": 1.601, "bond_order": 0.75, "charge": -1.02, "hydrogen_bonds_accepted": 0}, {"atoms": "Si2–O1", "group": "OH", "length_ang": 1.622, "bond_order": 0.77, "charge": -0.91, "hydrogen_bonds_accepted": 0, "angle_from_the_leaving_atom": 113}, {"atoms": "Si2–O3", "group": "OH", "length_ang": 1.62, "bond_order": 0.77, "charge": -0.91, "hydrogen_bonds_accepted": 0, "angle_from_the_leaving_atom": 109}, {"atoms": "Si2–F4", "group": "F", "length_ang": 1.611, "bond_order": 0.62, "charge": -0.59, "hydrogen_bonds_accepted": 0, "angle_from_the_leaving_atom": 107}], "highest_filled_eV": -11.373, "lowest_empty_eV": 0.613, "imaginary_modes_counted_as_real_per_cm": ["38i"]}, "etchant_with_its_waters": {"molecules": "OH⁻", "highest_filled_eV": -9.125}}, "mechanism": "associative: the centre takes a new group, and the bond breaks afterwards", "lowest_path_found": [{"point": "the reactants' complex", "molecules": "Si₂H₄O₃F⁻ + H₂O", "free_energy_at_25_C_kJ_per_mol": {"ωB97M-V": -66.6, "PBE0-D3(BJ)": -70.2, "r²SCAN-D4": -73.5, "LC-ωPBE-D3(BJ)": -65.1, "CCSD(T)": -66.4, "ωB97M-V in C-PCM": -87.6}, "energy_without_thermal_terms_by_ωB97M-V_kJ_per_mol": -105.5, "centre": "Si2", "centre's_charge": 1.92, "centre's_neighbours": [{"atoms": "Si2–O5", "group": "O(Si), which leaves", "length_ang": 1.645, "bond_order": 0.67, "charge": -1.03, "hydrogen_bonds_accepted": 0}, {"atoms": "Si2–O1", "group": "OH", "length_ang": 1.653, "bond_order": 0.7, "charge": -0.94, "hydrogen_bonds_accepted": 0, "angle_from_the_leaving_atom": 107}, {"atoms": "Si2–O3", "group": "O", "length_ang": 1.563, "bond_order": 1.06, "charge": -1.15, "hydrogen_bonds_accepted": 1, "angle_from_the_leaving_atom": 116}, {"atoms": "Si2–F4", "group": "F", "length_ang": 1.637, "bond_order": 0.58, "charge": -0.61, "hydrogen_bonds_accepted": 0, "angle_from_the_leaving_atom": 102}]}, {"point": "saddle 1", "what": "Between the two ends of its descents, Si2–O7 forms and H8 moves from O7 to O1.", "unstable_mode_per_cm": "165i", "that_mode_mostly_changes": ["Si2–O7", "O7–H8"], "free_energy_at_25_C_kJ_per_mol": {"ωB97M-V": -13.1, "PBE0-D3(BJ)": -11.7, "r²SCAN-D4": -18.4, "LC-ωPBE-D3(BJ)": -7.2, "CCSD(T)": -8.9, "ωB97M-V in C-PCM": -38.6}, "energy_without_thermal_terms_by_ωB97M-V_kJ_per_mol": -54.3, "centre": "Si2", "centre's_charge": 1.97, "centre's_neighbours": [{"atoms": "Si2–O5", "group": "O(Si), which leaves", "length_ang": 1.63, "bond_order": 0.71, "charge": -1.02, "hydrogen_bonds_accepted": 0}, {"atoms": "Si2–O1", "group": "OH", "length_ang": 1.639, "bond_order": 0.75, "charge": -0.94, "hydrogen_bonds_accepted": 0, "angle_from_the_leaving_atom": 116}, {"atoms": "Si2–O3", "group": "OH", "length_ang": 1.64, "bond_order": 0.74, "charge": -0.94, "hydrogen_bonds_accepted": 0, "angle_from_the_leaving_atom": 115}, {"atoms": "Si2–F4", "group": "F", "length_ang": 1.628, "bond_order": 0.58, "charge": -0.61, "hydrogen_bonds_accepted": 0, "angle_from_the_leaving_atom": 101}, {"atoms": "Si2–O7", "group": "OH", "length_ang": 2.482, "bond_order": 0.16, "charge": -1.1, "hydrogen_bonds_accepted": 0, "angle_from_the_leaving_atom": 90}], "other_changing_bonds": [{"atoms": "O7–H8", "length_ang": 1.853, "bond_order": 0.09}]}, {"point": "intermediate 1", "what": "an adduct", "molecules": "Si₂H₆O₄F⁻", "free_energy_at_25_C_kJ_per_mol": {"ωB97M-V": -81.4, "PBE0-D3(BJ)": -78.2, "r²SCAN-D4": -85.3, "LC-ωPBE-D3(BJ)": -78.6, "CCSD(T)": -78.2, "ωB97M-V in C-PCM": -107.5}, "energy_without_thermal_terms_by_ωB97M-V_kJ_per_mol": -132.2, "centre": "Si2", "centre's_charge": 1.9, "centre's_neighbours": [{"atoms": "Si2–O5", "group": "O(Si), which leaves", "length_ang": 1.746, "bond_order": 0.54, "charge": -1.06, "hydrogen_bonds_accepted": 0}, {"atoms": "Si2–O1", "group": "OH", "length_ang": 1.689, "bond_order": 0.67, "charge": -0.93, "hydrogen_bonds_accepted": 0, "angle_from_the_leaving_atom": 91}, {"atoms": "Si2–O3", "group": "OH", "length_ang": 1.688, "bond_order": 0.68, "charge": -0.94, "hydrogen_bonds_accepted": 0, "angle_from_the_leaving_atom": 91}, {"atoms": "Si2–F4", "group": "F", "length_ang": 1.755, "bond_order": 0.46, "charge": -0.67, "hydrogen_bonds_accepted": 0, "angle_from_the_leaving_atom": 179}, {"atoms": "Si2–O7", "group": "OH", "length_ang": 1.687, "bond_order": 0.68, "charge": -0.94, "hydrogen_bonds_accepted": 0, "angle_from_the_leaving_atom": 92}]}, {"point": "saddle 2", "what": "Between the two ends of its descents, Si2–O5 breaks.", "unstable_mode_per_cm": "113i", "that_mode_mostly_changes": ["Si2–O5"], "free_energy_at_25_C_kJ_per_mol": {"ωB97M-V": -36.9, "PBE0-D3(BJ)": -39.3, "r²SCAN-D4": -46.1, "LC-ωPBE-D3(BJ)": -31.1, "CCSD(T)": -34.6, "ωB97M-V in C-PCM": -65.5}, "energy_without_thermal_terms_by_ωB97M-V_kJ_per_mol": -80.6, "centre": "Si2", "centre's_charge": 1.98, "centre's_neighbours": [{"atoms": "Si2–O5", "group": "O(Si), which leaves", "length_ang": 2.561, "bond_order": 0.12, "charge": -1.13, "hydrogen_bonds_accepted": 0}, {"atoms": "Si2–O1", "group": "OH", "length_ang": 1.637, "bond_order": 0.74, "charge": -0.91, "hydrogen_bonds_accepted": 0, "angle_from_the_leaving_atom": 88}, {"atoms": "Si2–O3", "group": "OH", "length_ang": 1.638, "bond_order": 0.74, "charge": -0.94, "hydrogen_bonds_accepted": 0, "angle_from_the_leaving_atom": 74}, {"atoms": "Si2–F4", "group": "F", "length_ang": 1.619, "bond_order": 0.59, "charge": -0.6, "hydrogen_bonds_accepted": 0, "angle_from_the_leaving_atom": 171}, {"atoms": "Si2–O7", "group": "OH", "length_ang": 1.638, "bond_order": 0.74, "charge": -0.94, "hydrogen_bonds_accepted": 0, "angle_from_the_leaving_atom": 74}]}, {"point": "the products' complex", "molecules": "SiH₂O₃F⁻ + SiH₄O", "free_energy_at_25_C_kJ_per_mol": {"ωB97M-V": -60.0, "PBE0-D3(BJ)": -65.5, "r²SCAN-D4": -70.1, "LC-ωPBE-D3(BJ)": -58.8, "CCSD(T)": -57.5, "ωB97M-V in C-PCM": -82.7}, "energy_without_thermal_terms_by_ωB97M-V_kJ_per_mol": -96.9, "centre": "Si2", "centre's_charge": 1.93, "centre's_neighbours": [{"atoms": "Si2–O5", "group": "OH(Si), which leaves", "length_ang": 3.605, "bond_order": 0, "charge": -0.97, "hydrogen_bonds_accepted": 0}, {"atoms": "Si2–O1", "group": "O", "length_ang": 1.569, "bond_order": 1.04, "charge": -1.13, "hydrogen_bonds_accepted": 1}, {"atoms": "Si2–O3", "group": "OH", "length_ang": 1.651, "bond_order": 0.7, "charge": -0.93, "hydrogen_bonds_accepted": 0}, {"atoms": "Si2–F4", "group": "F", "length_ang": 1.638, "bond_order": 0.58, "charge": -0.61, "hydrogen_bonds_accepted": 0}, {"atoms": "Si2–O7", "group": "OH", "length_ang": 1.651, "bond_order": 0.71, "charge": -0.93, "hydrogen_bonds_accepted": 0}]}], "barrier": {"at_25_C_kJ_per_mol": {"ωB97M-V": 53.4, "PBE0-D3(BJ)": 58.5, "r²SCAN-D4": 55.0, "LC-ωPBE-D3(BJ)": 57.9, "CCSD(T)": 57.5, "ωB97M-V in C-PCM": 49.0}, "range_over_the_methods_kJ_per_mol": 9.5, "that_range_as_percent_of_ωB97M-V's_barrier": 18, "by_ωB97M-V_it_runs": "from the reactants' complex to saddle 1", "its_parts_by_ωB97M-V_kJ_per_mol": {"energy_in_a_vacuum": 18.5, "the_continuum": 32.7, "zero_point_energy": -1.5, "thermal_enthalpy": -3.1, "minus_T_times_entropy": 6.8}, "the_same_rise_by_the_structures'_B3LYP-D4_kJ_per_mol": 66.5}, "rates": [{"celsius": 25, "barrier_by_ωB97M-V_kJ_per_mol": 53.4, "log10_of_the_rate_per_second_with_1_mol_per_L_of_etchant": {"ωB97M-V": 3.4, "PBE0-D3(BJ)": 2.5, "r²SCAN-D4": 3.1, "LC-ωPBE-D3(BJ)": 2.6, "CCSD(T)": 2.7, "ωB97M-V in C-PCM": 4.2}, "log10_of_the_dilute_rate_constant_from_the_separate_reactants_by_ωB97M-V_L_per_mol_s": "so high that the reactants' meeting would limit it"}, {"celsius": 80, "barrier_by_ωB97M-V_kJ_per_mol": 54.3, "log10_of_the_rate_per_second_with_1_mol_per_L_of_etchant": {"ωB97M-V": 4.8, "PBE0-D3(BJ)": 4.1, "r²SCAN-D4": 4.6, "LC-ωPBE-D3(BJ)": 4.2, "CCSD(T)": 4.2, "ωB97M-V in C-PCM": 5.5}}], "net_reaction": {"about": "That bond's reaction with the neutral reagent, between separate molecules in the continuum with no explicit water, each at 1 mol/L but for water, which is pure. Against eight measured equilibria, ωB97M-V's net reactions are 28 kJ/mol (109%) too favourable for the four in which HF replaces a borate's OH, and 6 (47%) off on average for the rest.", "smiles": "O + O[Si](O)(F)O[SiH3] >> O[SiH3] + O[Si](O)(O)F", "free_energy_at_25_C_kJ_per_mol": {"ωB97M-V": 3.5, "PBE0-D3(BJ)": 3.8, "r²SCAN-D4": 2.5, "LC-ωPBE-D3(BJ)": 5.3, "CCSD(T)": 6.0, "ωB97M-V in C-PCM": 4.3}, "energy_without_thermal_terms_by_ωB97M-V_kJ_per_mol": 18.3}, "starts_in_the_search": 11640, "series": ["Si–OSiH₃, with OH or F on the centre, in which what changes is the number of F groups on the centre", "Si(OH)₂F–OSiH₃ with each etchant"], "structures_ang": {"the separate cluster": ["O -0.941 -0.602 2.108", "Si -0.196 0.343 1.020", "O 1.367 0.497 1.417", "F -0.907 1.789 1.046", "O -0.298 -0.211 -0.478", "Si 0.208 -0.415 -2.037", "H -1.900 -0.738 2.070", "H 1.624 0.772 2.311", "H -0.472 0.583 -2.893", "H -0.159 -1.785 -2.459", "H 1.676 -0.231 -2.105"], "the reactants' complex": ["O -0.825 1.528 2.004", "Si -1.044 0.182 1.069", "O -0.220 -1.046 1.577", "F -2.657 -0.089 1.108", "O -0.801 0.623 -0.497", "Si 0.065 0.299 -1.853", "O 2.258 -1.333 0.720", "H -1.247 2.351 1.713", "H 1.308 -1.235 1.036", "H -0.699 0.806 -3.017", "H 0.280 -1.161 -2.005", "H 1.381 0.982 -1.798", "H 2.202 -1.907 -0.057"], "saddle 1": ["O -1.475 -0.303 -1.715", "Si -1.288 -0.420 -0.091", "O -0.968 -1.888 0.567", "F -2.824 -0.201 0.405", "O -0.540 0.840 0.623", "Si 0.961 1.438 0.947", "O 0.879 -1.121 -1.077", "H -0.575 -0.523 -2.058", "H -0.072 -2.116 0.231", "H 1.647 1.853 -0.299", "H 1.785 0.433 1.659", "H 0.771 2.623 1.817", "H 1.699 -0.613 -1.008"], "intermediate 1": ["O 0.228 -0.954 -1.265", "Si -0.709 0.299 -0.629", "O -1.931 -0.060 0.479", "F -1.855 0.082 -1.941", "O 0.434 0.538 0.669", "Si 1.514 -0.414 1.421", "O -0.511 1.885 -1.168", "H -0.163 -1.350 -2.057", "H -2.775 -0.247 0.044", "H 2.749 -0.625 0.616", "H 1.921 0.244 2.693", "H 0.963 -1.755 1.762", "H 0.134 2.358 -0.625"], "saddle 2": ["O -0.013 0.797 -1.717", "Si -0.814 -0.589 -1.370", "O 0.123 -1.907 -1.111", "F -1.473 -0.917 -2.812", "O 0.049 -0.384 1.032", "Si 1.002 0.755 1.628", "O -2.138 -0.430 -0.418", "H 0.500 1.210 -1.002", "H 0.476 -1.799 -0.201", "H 1.387 1.765 0.574", "H 0.385 1.562 2.730", "H 2.303 0.249 2.174", "H -1.786 -0.314 0.493"], "the products' complex": ["O 1.390 -0.240 0.960", "Si 1.675 -0.082 -0.575", "O 0.728 0.985 -1.406", "F 3.213 0.429 -0.810", "O -0.975 -0.033 1.868", "Si -2.185 0.178 0.779", "O 1.523 -1.427 -1.520", "H -0.013 -0.116 1.503", "H 0.558 1.843 -0.990", "H -2.171 1.539 0.176", "H -2.107 -0.810 -0.331", "H -3.473 -0.003 1.495", "H 1.838 -2.263 -1.149"]}, "run_times": ["search by a learned potential (OrbMol-v2) plus a model of solvation, 2 runs (11 to 13 atoms): 97 to 872 s each on 16 vCPUs (AMD EPYC).", "convergence of saddles, with the descents to their ends, by B3LYP-D4 in C-PCM water, in PySCF, 2 runs (13 atoms): 295 to 300 s each on 4 vCPUs (AMD EPYC).", "relaxation of the lowest candidates by B3LYP-D4 in C-PCM water, in PySCF, 8 runs (2 to 13 atoms): 13 to 236 s each on 4 vCPUs (AMD EPYC).", "vibrations by B3LYP-D4 in C-PCM water, in PySCF, 5 runs (13 atoms): 85 to 187 s each on 16 vCPUs (AMD EPYC, Intel Xeon).", "vibrations by B3LYP-D4 in C-PCM water, in PySCF, 5 runs (2 to 11 atoms): 4 to 245 s each on 4 vCPUs (AMD EPYC).", "search by a learned potential (OrbMol-v2) plus a model of solvation, 4 runs (2 to 8 atoms): 10 to 142 s each on 4 vCPUs (AMD EPYC).", "def2-TZVPD single points in PySCF, in four functionals in SMD water, and in ωB97M-V also in C-PCM and a vacuum, 10 runs (2 to 13 atoms): 11 to 240 s each on 4 vCPUs (AMD EPYC)."]}